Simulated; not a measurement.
{"material": "amorphous Ti₀.₈Al₀.₂O₁.₉ on monolayer MoSe₂", "family": "amorphous insulators on monolayer channels", "design": {"channel": "MoSe2", "host": "Ti", "guest": "Al", "share": 0.2, "nitrogen": 0}, "what": "one periodic stack of amorphous Ti₀.₈Al₀.₂O₁.₉ and monolayer MoSe₂, with two interfaces", "formula": "Al8Mo12Ti32H8O80Se24", "method": "A stack is periodic, with one perfect trigonal prismatic sheet of 12 formula units between the two faces of a film of the insulator. The film was melted and quenched alone by the learned potential PET-MAD, with every mass set to 25 u, and four hydrogens on each face, which extra anions balance (two H₂O in an oxide). Restraints kept it within 21 Å, the anions apart, and each hydrogen on an anion near its face. That potential, with D3's dispersion, laid the sheet on the film and set the stack's height. Then r²SCAN+rVV10 relaxed its atoms for up to about eight steps at Γ, and r²SCAN at one other k-point lined up the sheet and the film's middle by the potentials at their atoms. The insulator's edges are medians over 6 cells of the glass alone, which PET-MAD quenched and r²SCAN relaxed. They are from PBE0 with 1/ε∞ of exact exchange, in one snapshot of PET-MAD's zero-point and 300 K vibrations. The sheet is cut from the 2H crystal, as r²SCAN+rVV10 relaxes that. Its edges are the free sheet's in HSE06, each moved as spin–orbit coupling moves r²SCAN's. The code is our DFT code, but for the crystal, the spin–orbit shifts and the glass's ε∞, which are VASP's.", "check_against_measurements": {"summary": "This method failed its check, against 20 barriers for holes by photoemission on MoS₂ and WS₂ of one or more layers. A change of insulator was 1.31 eV off (root mean square), where 0.5 was allowed and predicting no change gives 1.28. The values were 1.0 eV off, and the worst, one each of TiO₂ and ZnO, 2.5 eV. Three changes of channel on silica were 0.95 eV off, against 0.57. Six conduction edges by internal photoemission were from 0.4 eV too low to 1.4 eV too high. These figures are from before hydrogen was tethered to the anions in the melt. The channel's gap, which the barrier for electrons subtracts, is unchecked, as are the density, the permittivity and the bonds.", "properties": {}}, "caveats": ["The barriers rest on the dipoles of the film's faces, which the potential and the assumed amount of hydrogen set, and the standard errors leave that out. The potential feels no long-range field, and nothing keeps a film unpolarised. So a stack's barriers are for the film's middle, between faces whose own can differ by 2 eV. An insulator that is grown on a sheet may meet it quite differently, and its screening of the sheet's gap isn't included.", "A stack has a gap if r²SCAN gives it over 0.3 eV at its one k-point. The others are averaged in, and the mean is unsound if they are the majority.", "By our own rule, a cell is partly crystallised if its cations' strongest Bragg peak is over half a perfect crystal's. Glassy ones have 0.15 to 0.4 of it, and some lie between.", "The hybrid's gaps of these glasses can miss those of real films by about 2 eV either way. Silica's is 9.9 eV against a measured 8.9 (Afanas'ev and Stesmans, 2000).", "The quick quench leaves defects in some films, such as molecules of water, or silicon with under four anions."], "this_stack": {"electron_barrier_ev": -0.225, "hole_barrier_ev": 3.144, "r2scan_gap_at_one_k_point_ev": 0.959}, "mean_of_all_stacks": {"electron_barrier_ev": 0.104, "hole_barrier_ev": 2.815, "percent_with_a_gap": 100.0}, "partly_crystallised": false, "strongest_bragg_peak_of_the_cations": 0.205, "closest_pair_across_without_hydrogen": {"atoms": "Se–O", "angstrom": 2.93}, "hydrogens_on_no_anion": 0, "oxygens_with_two_or_more_hydrogens": 0, "quench_ps": 14.7, "structure_from_learned_potential": {"lattice_angstrom": [[11.46, 0.0, 0.0], [-5.73, 9.924, 0.0], [0.0, 0.0, 23.443]], "sites_fractional": [["Mo", 0.1792, 0.6838, 0.066], ["Se", 0.8449, 0.3504, 0.9974], ["Se", 0.8445, 0.3495, 0.1384], ["Mo", 0.3442, 0.016, 0.0659], ["Se", 0.0102, 0.6818, 0.9957], ["Se", 0.0137, 0.6863, 0.1357], ["Mo", 0.1779, 0.1838, 0.0661], ["Se", 0.8437, 0.8499, 0.9953], ["Se", 0.8456, 0.8499, 0.1369], ["Mo", 0.3445, 0.5167, 0.0668], ["Se", 0.0105, 0.1838, 0.9962], ["Se", 0.0113, 0.183, 0.1372], ["Mo", 0.5104, 0.849, 0.0666], ["Se", 0.1776, 0.5156, 0.9962], ["Se", 0.1781, 0.5178, 0.1373], ["Mo", 0.5102, 0.3488, 0.0679], ["Se", 0.1785, 0.0176, 0.9948], ["Se", 0.1781, 0.0175, 0.1358], ["Mo", 0.6778, 0.6837, 0.0664], ["Se", 0.3461, 0.3506, 0.9962], ["Se", 0.3431, 0.3497, 0.1377], ["Mo", 0.8448, 0.0164, 0.0667], ["Se", 0.5108, 0.6825, 0.9958], ["Se", 0.5113, 0.6832, 0.1372], ["Mo", 0.6778, 0.1831, 0.0675], ["Se", 0.3452, 0.8498, 0.9951], ["Se", 0.3441, 0.85, 0.1369], ["Mo", 0.8454, 0.5162, 0.0679], ["Se", 0.5118, 0.1842, 0.9968], ["Se", 0.5091, 0.1807, 0.1375], ["Mo", 0.0119, 0.8512, 0.0655], ["Se", 0.678, 0.514, 0.9981], ["Se", 0.678, 0.5184, 0.1373], ["Mo", 0.0113, 0.3502, 0.0673], ["Se", 0.6777, 0.0162, 0.997], ["Se", 0.6776, 0.0156, 0.1374], ["O", 0.7819, 0.637, 0.7707], ["O", 0.0877, 0.1486, 0.5816], ["O", 0.4977, 0.5317, 0.6551], ["Al", 0.21, 0.8858, 0.6224], ["O", 0.9291, 0.5522, 0.2532], ["O", 0.1581, 0.4752, 0.734], ["O", 0.624, 0.4806, 0.3407], ["O", 0.6407, 0.7372, 0.7372], ["Ti", 0.3099, 0.6012, 0.5744], ["Ti", 0.7401, 0.3136, 0.6645], ["O", 0.7527, 0.1547, 0.6736], ["O", 0.7662, 0.3035, 0.7575], ["Ti", 0.8014, 0.1525, 0.7498], ["O", 0.6857, 0.381, 0.49], ["Ti", 0.4928, 0.4909, 0.5796], ["O", 0.2124, 0.0257, 0.3738], ["O", 0.7857, 0.1093, 0.3808], ["Ti", 0.6473, 0.6803, 0.8203], ["O", 0.9245, 0.4624, 0.6794], ["O", 0.1079, 0.1884, 0.6967], ["Ti", 0.1665, 0.261, 0.5212], ["O", 0.4006, 0.2817, 0.7098], ["Ti", 0.4112, 0.318, 0.7826], ["O", 0.3878, 0.9204, 0.6024], ["O", 0.7651, 0.4411, 0.8359], ["O", 0.4468, 0.1087, 0.514], ["Ti", 0.3704, 0.9304, 0.5133], ["O", 0.6857, 0.605, 0.5736], ["Ti", 0.6241, 0.5603, 0.7078], ["O", 0.4074, 0.5127, 0.3526], ["O", 0.212, 0.5985, 0.6332], ["O", 0.5125, 0.9003, 0.4921], ["O", 0.1889, 0.8498, 0.5454], ["O", 0.4314, 0.7475, 0.2831], ["O", 0.9427, 0.9966, 0.3665], ["O", 0.301, 0.6379, 0.3924], ["Ti", 0.1297, 0.3076, 0.7537], ["O", 0.7477, 0.6558, 0.4399], ["Al", 0.2123, 0.7272, 0.4012], ["O", 0.2541, 0.0574, 0.6416], ["O", 0.6882, 0.1954, 0.8933], ["Al", 0.4135, 0.2043, 0.6479], ["O", 0.2836, 0.219, 0.4968], ["Al", 0.1149, 0.8125, 0.7501], ["O", 0.2313, 0.9063, 0.801], ["O", 0.0372, 0.8651, 0.6142], ["Ti", 0.6592, 0.2565, 0.8263], ["O", 0.5015, 0.6907, 0.5608], ["O", 0.5667, 0.8809, 0.3812], ["O", 0.9098, 0.6833, 0.5304], ["O", 0.2406, 0.6384, 0.5154], ["O", 0.7226, 0.1431, 0.4953], ["O", 0.6424, 0.9595, 0.5938], ["O", 0.0596, 0.3716, 0.3546], ["Ti", 0.3881, 0.0872, 0.3558], ["O", 0.025, 0.1328, 0.4704], ["O", 0.0184, 0.8908, 0.737], ["Ti", 0.4402, 0.362, 0.3571], ["O", 0.414, 0.231, 0.3081], ["Ti", 0.0613, 0.7835, 0.489], ["O", 0.6492, 0.3564, 0.2419], ["Ti", 0.7713, 0.458, 0.2961], ["O", 0.9091, 0.3688, 0.4445], ["Al", 0.904, 0.9623, 0.4875], ["O", 0.7977, 0.347, 0.337], ["Ti", 0.6277, 0.0357, 0.4315], ["Ti", 0.0731, 0.4919, 0.4836], ["O", 0.8901, 0.9406, 0.6542], ["O", 0.9648, 0.2348, 0.7846], ["O", 0.7446, 0.3227, 0.5901], ["Ti", 0.4743, 0.7111, 0.3509], ["Ti", 0.859, 0.7804, 0.6025], ["Ti", 0.077, 0.0558, 0.6463], ["O", 0.789, 0.6987, 0.6705], ["O", 0.9829, 0.4164, 0.5451], ["O", 0.063, 0.6416, 0.4464], ["Al", 0.8874, 0.2902, 0.3767], ["O", 0.1686, 0.4013, 0.4634], ["Ti", 0.8457, 0.8472, 0.7275], ["Ti", 0.5466, 0.0011, 0.6462], ["O", 0.6775, 0.763, 0.3473], ["Ti", 0.4695, 0.2775, 0.4957], ["O", 0.5395, 0.1617, 0.6608], ["Ti", 0.8344, 0.5104, 0.7638], ["O", 0.2761, 0.8739, 0.4441], ["O", 0.8246, 0.8474, 0.8192], ["O", 0.0791, 0.8717, 0.2512], ["O", 0.0216, 0.9126, 0.4616], ["O", 0.251, 0.3034, 0.8029], ["O", 0.3806, 0.9712, 0.3003], ["O", 0.5283, 0.0933, 0.3992], ["O", 0.17, 0.7785, 0.6838], ["Ti", 0.1003, 0.5751, 0.6949], ["O", 0.1527, 0.73, 0.334], ["O", 0.4933, 0.2366, 0.8203], ["Ti", 0.6037, 0.8818, 0.7661], ["O", 0.5026, 0.8884, 0.7061], ["Al", 0.7275, 0.6476, 0.3666], ["O", 0.5555, 0.7731, 0.8304], ["O", 0.0204, 0.6317, 0.7638], ["Ti", 0.0993, 0.0807, 0.4025], ["O", 0.7472, 0.9218, 0.456], ["O", 0.4621, 0.3149, 0.5871], ["Al", 0.7619, 0.9342, 0.3783], ["Ti", 0.7977, 0.3126, 0.5154], ["Ti", 0.7209, 0.5582, 0.5014], ["O", 0.2279, 0.2693, 0.3792], ["O", 0.8116, 0.8745, 0.5485], ["O", 0.2959, 0.4325, 0.5646], ["O", 0.8687, 0.6592, 0.3332], ["O", 0.6631, 0.5999, 0.8835], ["O", 0.647, 0.0607, 0.7946], ["O", 0.5264, 0.5032, 0.7806], ["Ti", 0.6309, 0.8589, 0.5358], ["Ti", 0.2183, 0.4283, 0.3859], ["O", 0.7847, 0.9808, 0.7425], ["O", 0.6866, 0.4379, 0.7003], ["Ti", 0.0199, 0.7125, 0.2906], ["O", 0.4549, 0.2674, 0.4161], ["O", 0.5225, 0.4666, 0.4982], ["H", 0.0957, 0.9527, 0.2705], ["H", 0.2972, 0.9286, 0.2787], ["H", 0.4266, 0.8303, 0.281], ["H", 0.5579, 0.2958, 0.2549], ["H", 0.6754, 0.1058, 0.8944], ["H", 0.6987, 0.5392, 0.8764], ["H", 0.8946, 0.8357, 0.8363], ["H", 0.3066, 0.8952, 0.8099]]}, "structure_after_r2scan": {"lattice_angstrom": [[11.46, 0.0, 0.0], [-5.73, 9.924, 0.0], [0.0, 0.0, 23.443]], "sites_fractional": [["Mo", 0.245, 0.708, 0.0662], ["Se", 0.9103, 0.3746, 0.9954], ["Se", 0.9101, 0.3738, 0.1377], ["Mo", 0.4098, 0.0404, 0.0663], ["Se", 0.0776, 0.7077, 0.9956], ["Se", 0.0789, 0.7078, 0.1368], ["Mo", 0.2445, 0.2089, 0.0663], ["Se", 0.9112, 0.8748, 0.9951], ["Se", 0.9116, 0.8761, 0.1372], ["Mo", 0.4108, 0.5412, 0.0665], ["Se", 0.0778, 0.2087, 0.9953], ["Se", 0.0776, 0.2082, 0.1373], ["Mo", 0.5771, 0.8745, 0.0666], ["Se", 0.244, 0.5408, 0.9954], ["Se", 0.2438, 0.5411, 0.1373], ["Mo", 0.5769, 0.375, 0.0673], ["Se", 0.2439, 0.0416, 0.9953], ["Se", 0.2447, 0.0425, 0.137], ["Mo", 0.7446, 0.709, 0.0662], ["Se", 0.4116, 0.3753, 0.9955], ["Se", 0.4103, 0.3749, 0.1379], ["Mo", 0.9114, 0.0418, 0.0661], ["Se", 0.5772, 0.7085, 0.9957], ["Se", 0.5776, 0.708, 0.1374], ["Mo", 0.7437, 0.2083, 0.0663], ["Se", 0.4112, 0.8747, 0.9952], ["Se", 0.4106, 0.8745, 0.1375], ["Mo", 0.9116, 0.5409, 0.0669], ["Se", 0.5754, 0.209, 0.9966], ["Se", 0.5762, 0.2062, 0.137], ["Mo", 0.0777, 0.875, 0.0664], ["Se", 0.7452, 0.5408, 0.9967], ["Se", 0.7453, 0.5434, 0.1369], ["Mo", 0.0767, 0.3745, 0.0664], ["Se", 0.7438, 0.041, 0.9959], ["Se", 0.7444, 0.0417, 0.1371], ["O", 0.7662, 0.6293, 0.7701], ["O", 0.071, 0.1403, 0.583], ["O", 0.4814, 0.5243, 0.6553], ["Al", 0.1921, 0.8779, 0.6233], ["O", 0.916, 0.552, 0.2545], ["O", 0.14, 0.464, 0.7344], ["O", 0.6082, 0.4794, 0.3444], ["O", 0.6222, 0.7249, 0.7381], ["Ti", 0.291, 0.5945, 0.5746], ["Ti", 0.722, 0.3038, 0.6652], ["O", 0.7337, 0.145, 0.6741], ["O", 0.7464, 0.2922, 0.7579], ["Ti", 0.7823, 0.1397, 0.7505], ["O", 0.6671, 0.3757, 0.4913], ["Ti", 0.4741, 0.484, 0.5798], ["O", 0.1956, 0.021, 0.3773], ["O", 0.7613, 0.1034, 0.3809], ["Ti", 0.6285, 0.6692, 0.8215], ["O", 0.9071, 0.4537, 0.6815], ["O", 0.0885, 0.1766, 0.6982], ["Ti", 0.1454, 0.2528, 0.5224], ["O", 0.3874, 0.2752, 0.7111], ["Ti", 0.394, 0.3059, 0.7847], ["O", 0.3697, 0.9127, 0.6027], ["O", 0.7531, 0.4367, 0.8353], ["O", 0.4271, 0.1019, 0.5138], ["Ti", 0.3505, 0.9229, 0.5149], ["O", 0.6667, 0.5991, 0.5735], ["Ti", 0.6044, 0.5484, 0.7091], ["O", 0.3859, 0.5059, 0.3541], ["O", 0.1923, 0.5901, 0.6335], ["O", 0.4921, 0.8927, 0.493], ["O", 0.1692, 0.8405, 0.5468], ["O", 0.4082, 0.7401, 0.2843], ["O", 0.9195, 0.9891, 0.3703], ["O", 0.2785, 0.6296, 0.3937], ["Ti", 0.1116, 0.2962, 0.7548], ["O", 0.7345, 0.6561, 0.4405], ["Al", 0.191, 0.7196, 0.4023], ["O", 0.2365, 0.0496, 0.6423], ["O", 0.7007, 0.1968, 0.8897], ["Al", 0.3956, 0.197, 0.6484], ["O", 0.2637, 0.2126, 0.4974], ["Al", 0.0969, 0.805, 0.7496], ["O", 0.2143, 0.907, 0.7981], ["O", 0.0191, 0.8572, 0.6148], ["Ti", 0.6492, 0.2526, 0.8278], ["O", 0.4824, 0.6835, 0.5611], ["O", 0.5411, 0.8729, 0.3828], ["O", 0.891, 0.673, 0.5315], ["O", 0.2193, 0.6285, 0.5156], ["O", 0.6986, 0.1363, 0.4953], ["O", 0.6254, 0.9532, 0.5937], ["O", 0.0369, 0.3637, 0.3549], ["Ti", 0.3666, 0.0827, 0.3533], ["O", 0.005, 0.1244, 0.4719], ["O", 0.0001, 0.8826, 0.7343], ["Ti", 0.426, 0.3609, 0.3578], ["O", 0.3945, 0.2304, 0.3082], ["Ti", 0.0423, 0.7753, 0.4899], ["O", 0.631, 0.3737, 0.2425], ["Ti", 0.7573, 0.4616, 0.2963], ["O", 0.8865, 0.3607, 0.4446], ["Al", 0.883, 0.9524, 0.4865], ["O", 0.7753, 0.3438, 0.3372], ["Ti", 0.6029, 0.0291, 0.4312], ["Ti", 0.0526, 0.4829, 0.4832], ["O", 0.8685, 0.9296, 0.6531], ["O", 0.9459, 0.2223, 0.7852], ["O", 0.7301, 0.3182, 0.591], ["Ti", 0.4514, 0.7037, 0.3517], ["Ti", 0.8397, 0.7728, 0.603], ["Ti", 0.0572, 0.0439, 0.6472], ["O", 0.7697, 0.6877, 0.6704], ["O", 0.9648, 0.4059, 0.5451], ["O", 0.0405, 0.6323, 0.4466], ["Al", 0.864, 0.2845, 0.376], ["O", 0.1475, 0.392, 0.4632], ["Ti", 0.8253, 0.8351, 0.7276], ["Ti", 0.5299, 0.9933, 0.6467], ["O", 0.6554, 0.7586, 0.3486], ["Ti", 0.4497, 0.271, 0.4959], ["O", 0.5222, 0.1543, 0.6602], ["Ti", 0.8192, 0.5024, 0.7632], ["O", 0.2538, 0.8629, 0.4467], ["O", 0.8044, 0.8389, 0.8183], ["O", 0.0876, 0.8785, 0.2532], ["O", 0.0034, 0.9046, 0.4634], ["O", 0.2328, 0.2911, 0.8035], ["O", 0.3561, 0.9705, 0.296], ["O", 0.5033, 0.0853, 0.3984], ["O", 0.152, 0.7698, 0.6838], ["Ti", 0.0833, 0.5661, 0.6962], ["O", 0.133, 0.7252, 0.3355], ["O", 0.4802, 0.2291, 0.8227], ["Ti", 0.5835, 0.8699, 0.7662], ["O", 0.4841, 0.877, 0.7052], ["Al", 0.7122, 0.6479, 0.367], ["O", 0.5352, 0.7605, 0.8297], ["O", 0.006, 0.6252, 0.7643], ["Ti", 0.0807, 0.0759, 0.4033], ["O", 0.7253, 0.9159, 0.4567], ["O", 0.4432, 0.3079, 0.5876], ["Al", 0.7393, 0.9292, 0.3789], ["Ti", 0.7782, 0.3059, 0.5153], ["Ti", 0.7022, 0.5535, 0.5013], ["O", 0.2053, 0.2611, 0.38], ["O", 0.7916, 0.8652, 0.5477], ["O", 0.2771, 0.426, 0.5648], ["O", 0.8511, 0.6626, 0.3303], ["O", 0.6473, 0.5888, 0.8834], ["O", 0.6292, 0.0462, 0.7946], ["O", 0.509, 0.4913, 0.7814], ["Ti", 0.6118, 0.8518, 0.5355], ["Ti", 0.1961, 0.4195, 0.3855], ["O", 0.7648, 0.9687, 0.7407], ["O", 0.6706, 0.4292, 0.7011], ["Ti", 0.007, 0.7137, 0.2896], ["O", 0.4377, 0.265, 0.4172], ["O", 0.5043, 0.4617, 0.4985], ["H", 0.0473, 0.9052, 0.2233], ["H", 0.2747, 0.9411, 0.2728], ["H", 0.4015, 0.8214, 0.2794], ["H", 0.5417, 0.3023, 0.2534], ["H", 0.696, 0.1111, 0.8949], ["H", 0.6851, 0.5294, 0.879], ["H", 0.8751, 0.8337, 0.8385], ["H", 0.266, 0.8852, 0.8233]]}, "definitions": "The barrier for holes is the channel's valence edge less the insulator's, and that for electrons is the insulator's conduction edge less the channel's. By our own rule, the glass's valence edge passes over one filled level for every 20 anions, which in oxides usually puts it 0.2 to 0.7 eV under the highest, and with nitrogen can put it further. Its conduction edge passes over up to as many empty levels that are spread over fewer than ten atoms.", "run_times": ["r²SCAN and HSE06 on the channel in our DFT code, 2 runs (3 to 12 atoms): 10 to 58 s each on 16 vCPUs (AMD EPYC).", "melt, quench and vibrations of the glass with PET-MAD, 6 runs (116 atoms): 2,775 to 2,867 s each on 4 vCPUs (AMD EPYC).", "r²SCAN relaxation of the glass in our DFT code, 6 runs (116 atoms): 217 to 786 s each on 16 vCPUs (AMD EPYC, Intel Xeon).", "levels of the glass in our DFT code, once with HSE06 and twice with dielectric-dependent PBE0, 6 runs (116 atoms): 371 to 501 s each on 16 vCPUs (AMD EPYC, Intel Xeon).", "melt and quench of the film with PET-MAD, 16 runs (128 atoms): 1,087 to 7,118 s each on 4 vCPUs (AMD EPYC, Intel Xeon).", "relaxation of the sheet on the film with PET-MAD and D3, 16 runs (164 atoms): 238 to 1,160 s each on 4 vCPUs (AMD EPYC, Intel Xeon).", "r²SCAN+rVV10 relaxation of the stack in our DFT code, 16 runs (164 atoms): 81 to 197 s each on 16 vCPUs (AMD EPYC, Intel Xeon)."]}